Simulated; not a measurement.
{"formula": "NbV2Mn3", "space_group": "P4/mmm", "property": "altermagnetism and spin splitting", "method": {"name": "r²SCAN", "program": "dft", "known_error": "Its classing of a given order agreed with a second analysis for all 137 antiferromagnets in our tests, so it is as sure as the calculated order and structure."}, "notes": ["The remaining notes are on the crystal's structure and ground state.", "r²SCAN can give a metal moments that are too large, or that the real one lacks, and can choose the wrong order.", "r²SCAN's large moments on V made several metals' volumes over 5% too large in our tests."], "values": {"is_altermagnet": false, "largest_spin_moment_within_a_sphere_μB": 2.94}, "structure": {"cell": {"a": 2.952, "c": 9.713}, "sites": [["Nb", "1a", 0, 0, 0], ["V", "2g", 0, 0, 0.3439], ["Mn", "1d", 0.5, 0.5, 0.5], ["Mn", "2h", 0.5, 0.5, 0.1953]], "relaxed_in": "r²SCAN", "starting_structure": "a calculated one from the Alexandria database"}, "ground_state": {"method": "r²SCAN", "program": "dft", "energy_above_hull_meV_per_atom": 14, "magnetic_order": "antiferromagnetic"}, "notes_on_the_results": {"notes": ["In the calculated order, spins are opposed in all of the Mn2–V pairs at 2.54 Å and in all of the Mn1–V pairs at 2.58 Å. An element's sites are numbered as they come in the structure. The real crystal's pattern can be another.", "It isn't an altermagnet, since a translation takes one spin's atoms to the other's, which makes the two spins' bands the same at every k-point. None of the orders that were searched is one."]}}